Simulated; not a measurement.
{"formula": "Tl2HfW3O12", "space_group": "R-3m", "property": "spin–orbit splittings at the band edges", "method": {"name": "r²SCAN with spin–orbit coupling", "program": "dft", "known_error": "In our tests on 11 semiconductors with no atom heavier than tellurium, r²SCAN's split-off energies were typically 5% under the measured ones (in Carrier and Wei, arXiv:cond-mat/0403409), while its gaps are usually too narrow, and its spin splittings have had only one test against measurement (Sakano et al., arXiv:1205.3005)."}, "notes": ["The bands, and so the gap, were made self-consistent with spin–orbit coupling, with no atom moved.", "The crystal has an inversion, which with time reversal keeps every level twofold, so no band's spins are split.", "Coordinates of k are in the reciprocal axes of the conventional cell.", "The remaining notes are on the crystal's structure and ground state.", "In a wide-gap oxide of Ti, V, Nb, Ta, Mo or W, the gap in r²SCAN is typically 0 to 15% below the measured edge of absorption, by our tests.", "With spin–orbit coupling a gap in r²SCAN is usually too narrow, so it needn't be nearer the real one than the gap without."], "values": {"r²SCAN_gap_without_the_coupling_eV": 3.06, "r²SCAN_gap_with_the_coupling_eV": 2.89, "valence_top_at": "near k = (0.22, 0.39, 1)", "conduction_bottom_at": "Γ", "valence_spin_splitting_meV": 0, "valence_spin_splitting_coefficient_α_eV_Å": 0, "conduction_spin_splitting_meV": 0, "conduction_spin_splitting_coefficient_α_eV_Å": 0}, "structure": {"cell": {"a": 7.309, "c": 18.26}, "sites": [["Tl", "6c", 0, 0, 0.3408], ["Hf", "3a", 0, 0, 0], ["W", "9d", 0.5, 0, 0.5], ["O", "18h", 0.1214, 0.8786, 0.1843], ["O", "18h", 0.1327, 0.8673, 0.9338]], "relaxed_in": "r²SCAN", "starting_structure": "a calculated one from the Alexandria database"}, "ground_state": {"method": "r²SCAN", "program": "dft", "energy_above_hull_meV_per_atom": 22, "magnetic_order": "none"}, "notes_on_the_results": {"notes": ["Without the coupling, neither edge is a threefold level that lies clear of the other bands, so no split-off energy is given."]}, "run_times": {"this_property": ["r²SCAN+SOC single point with band energies (18 atoms, 50 k-points, with a search for the band edges over many further k-points): 18 s on 16 vCPUs (AMD EPYC)."]}}